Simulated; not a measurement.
{"formula": "BiIn2Se4I", "space_group": "Pnma", "property": "Bader charges", "method": {"name": "r²SCAN+rVV10, with Bader's analysis of the density", "program": "our DFT code", "known_error": "In our tests on over 100 crystals, our DFT code's and VASP's mean charges of an element differed by 0.01 e in the median, and by about 0.3 e at most, in perchlorates, where our DFT code's match a calculation with all the electrons."}, "notes": ["Sites are numbered by element in the order of the structure's list, and are given only where an element's atoms differ by 0.05 e or more.", "A Bader charge is not an oxidation state: in a salt it's usually smaller, and in an alloy it also counts how the atoms share the space.", "Our own script averages the atoms' charges, and gives any maximum of the density on a bond between two like atoms of a non-metal or metalloid to those atoms.", "The values leave out spin–orbit coupling.", "The remaining notes are on the crystal's structure and ground state.", "Without spin–orbit coupling, the gap in r²SCAN+rVV10 of a compound of Pb, Bi or Po can be far wider than the real one, as it is in PbTe and Bi₂Te₃.", "With spin–orbit coupling a gap in r²SCAN+rVV10 is usually too narrow, so it needn't be nearer the real one than the gap without."], "caution": "The crystal's structure or ground state is in some doubt; see the notes after the results.", "structure": {"cell": {"a": 13.706, "b": 4.102, "c": 16.82}, "sites": [["Bi", "4c", 0.0392, 0.25, 0.1116], ["In", "4c", 0.243, 0.25, 0.4981], ["In", "4c", 0.3929, 0.25, 0.8624], ["Se", "4c", 0.1074, 0.25, 0.9601], ["Se", "4c", 0.2204, 0.25, 0.3348], ["Se", "4c", 0.3236, 0.25, 0.6426], ["Se", "4c", 0.3854, 0.25, 0.0176], ["I", "4c", 0.0625, 0.25, 0.7226]], "relaxed_in": "r²SCAN+rVV10", "starting_structure": "a calculated one from the Materials Project"}, "values": {"mean_charges_e": {"Bi": 1.13, "In": 1.17, "Se": -0.77, "I": -0.42}, "charges_of_unlike_sites_e": {"In1": 1.21, "In2": 1.14, "Se1": -0.83, "Se2": -0.76, "Se3": -0.7, "Se4": -0.77}, "mean_basin_volumes_Å3": {"Bi": 25.1, "In": 18.7, "Se": 32.3, "I": 44.8}}, "ground_state": {"method": "r²SCAN+rVV10", "program": "our DFT code", "energy_above_hull_meV_per_atom": 0, "magnetic_order": "none"}, "notes_on_the_results": {"notes": ["The remaining notes are on the crystal's structure and ground state.", "The ground state's band edges weren't searched for again with spin–orbit coupling, so its gap with that may be too wide."]}, "run_times": {"this_property": ["Our DFT code, r²SCAN+rVV10 single point with Bader charges (32 atoms, 60 k-points): 48 s on 16 vCPUs (Intel Xeon)."]}}